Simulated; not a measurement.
{"formula": "Y2Pd2Al", "space_group": "Immm", "property": "relaxed structure and formation energy", "method": {"name": "r²SCAN", "program": "dft", "known_error": "On alloys and other crystals with few anions or none in our tests, it missed measured formation enthalpies by 0.05 eV per atom and volumes by 1.5% on average. Its competing phases and elements may have used any of our builds. Put on one zero, their energies agreed within 0.13 meV per atom in nine of ten, but about one magnetic run in fifty ended in another state."}, "notes": ["A learned potential took the relaxation's first steps, and DFT finished it. No distortion of lower symmetry was looked for, except any that an order of spins or orbitals brings, so the crystal may be unstable against one.", "The hull is built from a list of measured and predicted phases of these elements, in the same method. Most of those were relaxed by a learned potential and then loosely by DFT, which in a few left the potential's cell as it was.", "In our tests the cohesive energies of 22 transition metals missed by 0.4 eV per atom on average, and a compound carries its elements' errors in proportion.", "The states at the Fermi level are averaged over about 0.1 eV.", "The formation energy is relative to hcp Y (ferromagnetic in r²SCAN, unlike the real metal; the moments lower that metal by about 40 meV per Y atom), fcc Pd (ferromagnetic in r²SCAN, unlike the real metal; the moments lower that metal by about 10 meV per Pd atom) and fcc Al."], "values": {"formation_energy_eV_per_atom": -0.894, "energy_above_hull_meV_per_atom": 24, "cohesive_energy_eV_per_atom": 4.9, "band_gap_eV": 0.0, "states_at_fermi_level_per_eV_per_atom": 0.57, "unenhanced_sommerfeld_coefficient_mJ_per_K2_per_mol_of_atoms": 1.33, "density_g_per_cm3": 6.64, "volume_Å3_per_atom": 20.89, "magnetic_order": "none", "dimensions_of_bonding": 3, "is_polar": false, "nearest_neighbours_Å": {"Pd–Al": 2.61, "Y–Pd": 2.94}, "neighbours": {"Y": "6 Pd (2 at 2.94 and 4 at 3.08 Å), 4 Al (2 at 3.32 and 2 at 3.34 Å) and 5 Y (1 at 3.44 and 4 at 3.66 Å)", "Pd": "2 Al at 2.61 Å, 2 Pd at 2.73 and 2.94 Å and 6 Y (2 at 2.94 and 4 at 3.08 Å)", "Al": "4 Pd at 2.61 Å and 8 Y (4 at 3.32 and 4 at 3.34 Å) [icosahedron]"}, "lowest_mixture_of_other_formulas": [{"formula": "YPdAl", "space_group": "Pnma", "share_of_atoms": 0.6, "formation_energy_eV_per_atom": -0.916, "structure_is_from": "the Materials Project"}, {"formula": "YPd", "space_group": "Cmcm", "share_of_atoms": 0.4, "formation_energy_eV_per_atom": -0.921, "structure_is_from": "the Materials Project"}], "energy_above_that_mixture_meV_per_atom": 24}, "structure": {"cell": {"a": 4.322, "b": 5.671, "c": 8.523}, "sites": [["Y", "4i", 0, 0, 0.2982], ["Pd", "4g", 0, 0.2595, 0], ["Al", "2b", 0, 0.5, 0.5]], "relaxed_in": "r²SCAN", "before_relaxation": {"source": "a calculated one from the Alexandria database", "space_group": "Immm", "cell": {"a": 4.356, "b": 5.676, "c": 8.586}, "sites": [["Y", "4i", 0, 0, 0.2991], ["Pd", "4g", 0, 0.2587, 0], ["Al", "2b", 0, 0.5, 0.5]]}}, "notes_on_the_results": {"notes": ["Another structure of this formula, one from Alexandria in space group C2/c, lies 1 meV per atom above the crystal, which counts as a tie, and has nearly the same volume.", "No lower state came from starting with parallel or opposed spins."]}, "run_times": {"relaxation_and_ground_state": ["The learned potential PET-MAD, first guess at the structure, which DFT may not use (5 atoms): 15 s on 4 vCPUs (AMD EPYC).", "r²SCAN single point, 10 runs: from 7 s (5 atoms, 288 k-points, light settings) to 42 s (10 atoms, 144 k-points, spin-polarised, light settings) on 4 vCPUs, summing to 3.0 min.", "r²SCAN single point, 2 runs (10 atoms, 144 k-points, spin-polarised, light settings): 7 to 8 s each on 16 vCPUs (AMD EPYC).", "r²SCAN relaxation (5 atoms, 432 k-points, 5 steps): 18 s on 4 vCPUs (Intel Xeon).", "r²SCAN single point with band energies (5 atoms, 576 k-points, bands at 322 k-points): 18 s on 4 vCPUs (Intel Xeon).", "Together these used 19 vCPU-minutes."]}}